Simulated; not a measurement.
{"formula": "CrThN2", "space_group": "P4/mmm", "property": "relaxed structure and formation energy", "method": {"name": "r²SCAN", "program": "our DFT code", "known_error": "On magnetic metals in our tests, it missed measured formation enthalpies by 0.08 eV per atom and volumes by 2% on average. Its competing phases and elements may have used any of our builds. Put on one zero, their energies agreed within 0.13 meV per atom in nine of ten, but about one magnetic run in fifty ended in another state."}, "notes": ["A learned potential took the relaxation's first steps, and DFT finished it. No distortion of lower symmetry was looked for, except any that an order of spins or orbitals brings, so the crystal may be unstable against one.", "The values with spin–orbit coupling rest on a further run, with no atom moved and the spins started along c. All the others leave it out. In our tests on ThN and ThTe, the coupling raised the formation energy by 0.01 eV per atom in our DFT code, but by 0.06 and 0.03 in VASP.", "The hull is built from a list of measured and predicted phases of these elements, in the same method. Most of those were relaxed by a learned potential and then loosely by DFT, which in a few left the potential's cell as it was.", "In our tests the cohesive energies of 22 transition metals missed by 0.4 eV per atom on average, and a compound carries its elements' errors in proportion.", "In our tests the cohesive energies of Th to Cm missed by up to 1 eV per atom.", "The states at the Fermi level are averaged over about 0.1 eV.", "Our list of phases has no other structure of this formula, so none was compared.", "Thorium has no stable isotope, so this crystal is radioactive.", "A non-collinear magnetic order, of which none was calculated, may be lower.", "r²SCAN can give a metal moments that are too large, or that the real one lacks, and can choose the wrong order."], "values": {"formation_energy_eV_per_atom": -1.372, "energy_above_hull_meV_per_atom": 51, "cohesive_energy_eV_per_atom": 6.12, "band_gap_eV": 0.0, "states_at_fermi_level_per_eV_per_atom": 0.55, "unenhanced_sommerfeld_coefficient_mJ_per_K2_per_mol_of_atoms": 1.29, "density_g_per_cm3": 9.84, "volume_Å3_per_atom": 13.16, "magnetic_order": "antiferromagnetic", "kind_of_order_is_decided_in_this_method": true, "net_moment_μB_per_formula_unit": 0.0, "formation_energy_with_spin_orbit_eV_per_atom": -1.369, "band_gap_with_spin_orbit_eV": 0.0, "states_at_fermi_level_with_spin_orbit_per_eV_per_atom": 0.55, "dimensions_of_bonding": 3, "is_polar": false, "nearest_neighbours_Å": {"Cr–N": 1.97, "Th–N": 2.6}, "neighbours": {"Cr": "4 N at 1.97 Å and 8 Th at 3.26 Å", "Th": "8 N at 2.60 Å, 8 Cr at 3.26 Å and 2 Th at 3.38 Å [ThN₈ cube]", "N": "2 Cr at 1.97 Å (180° apart) and 4 Th at 2.60 Å"}, "shortest_distances_of_other_pairs_Å": {"Cr–Cr": 3.38}, "lowest_mixture_of_other_formulas": [{"formula": "CrTh2N3", "space_group": "Immm", "share_of_atoms": 0.75, "formation_energy_eV_per_atom": -1.61, "structure_is_from": "the Materials Project"}, {"formula": "CrN", "space_group": "Fm-3m", "share_of_atoms": 0.25, "formation_energy_eV_per_atom": -0.862, "structure_is_from": "the Materials Project"}], "energy_above_that_mixture_meV_per_atom": 51}, "structure": {"cell": {"a": 3.945, "c": 3.382}, "sites": [["Cr", "1a", 0, 0, 0], ["Th", "1d", 0.5, 0.5, 0.5], ["N", "2f", 0, 0.5, 0]], "relaxed_in": "r²SCAN", "before_relaxation": {"source": "a calculated one from the Alexandria database", "space_group": "P4/mmm", "cell": {"a": 3.87, "c": 3.445}, "sites": [["Cr", "1a", 0, 0, 0], ["Th", "1d", 0.5, 0.5, 0.5], ["N", "2f", 0, 0.5, 0]]}}, "notes_on_the_results": {"notes": ["Through its 4 N, Cr shares edges with 8 Th, and corners with 4 Cr (Cr–N–Cr 180°). Through its 8 N, Th shares faces with 2 Th, edges with 8 Cr and 4 Th, and corners with 8 Th.", "The formation energy is relative to antiferromagnetic bcc Cr, fcc Th and N₂ molecules.", "The relaxed crystal is itself among the listed phases, one from Alexandria."]}, "run_times": {"relaxation_and_ground_state": ["The learned potential PET-OMat, first guess at the structure, which DFT may not use (4 atoms): 10 s on 4 vCPUs (AMD EPYC).", "Our DFT code, r²SCAN single point, 7 runs (spin-polarised): from 3 s (4 atoms, 180 k-points) to 28 s (16 atoms, 216 k-points, light settings) on 4 vCPUs, summing to 93 s.", "Our DFT code, r²SCAN relaxation, 2 runs (4 atoms, spin-polarised, 5 steps): 8 s (700 k-points) and 21 s (4,056 k-points) on 4 vCPUs.", "Our DFT code, r²SCAN single point, 26 runs: from 6 s (4 atoms, 384 k-points, spin-polarised, light settings) to 54 s (8 atoms, 10×10×10 k-mesh, spin-polarised) on 4 vCPUs (Intel Xeon), summing to 7.3 min.", "Our DFT code, r²SCAN single point, 4 runs (spin-polarised): from 18 s (16 atoms, 256 k-points, light settings) to 55 s (16 atoms, 1,152 k-points) on 16 vCPUs (Intel Xeon), summing to 2.1 min.", "Our DFT code, r²SCAN relaxation, 7 runs (spin-polarised): from 12 s (8 atoms, 384 k-points, 7 steps) to 24 s (16 atoms, 168 k-points, 6 steps) on 16 vCPUs (Intel Xeon), summing to 2.0 min.", "Our DFT code, r²SCAN single point with band energies (8 atoms, 10×10×10 k-mesh, bands at 194 k-points, spin-polarised): 15 s on 16 vCPUs (Intel Xeon).", "Our DFT code, r²SCAN single point with density of states (8 atoms, 6×6×6 k-mesh, 12×12×12 k-mesh for the density of states, spin-polarised): 9 s on 16 vCPUs (Intel Xeon).", "Our DFT code, r²SCAN+SOC single point with density of states (8 atoms, 6×6×6 k-mesh, 12×12×12 k-mesh for the density of states): 36 s on 16 vCPUs (Intel Xeon).", "Together these used 2.0 vCPU-hours."]}}